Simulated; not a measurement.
{"material": "NiSi on GaN(000-1)", "family": "contacts to nitride semiconductors", "design": {"semiconductor": "GaN", "face": "(000-1)", "contact": "NiSi"}, "name": "NiSi on GaN(000-1)", "semiconductor": "GaN", "semiconductor_face": "(000-1)", "contact": "NiSi", "contact_structure": "MnP type", "contact_space_group": "Pnma", "spin": "none, so any magnetic order is left out", "terminating_element": null, "segregated_element": null, "method": "Periodic cells of alternating semiconductor and contact, each with two interfaces and its own orientation of the contact, which takes the strain. The learned potential PET-MAD chose each cell's endings and arrangement. Our DFT code then relaxed all but the semiconductor's middle in r²SCAN (PAW, 480 eV). A barrier joins r²SCAN's Fermi level to the bulk's HSE06 band edges through the electrostatic potential in that middle, with spin–orbit coupling in the valence edge. It is the named face's, and the interface energy is the mean of that face's and the opposite one's. The interface energy is against the bulk semiconductor and the strained contact, whose strain energy is the learned potential's, at the chemical potentials given, which are in the middle of any range that is left free, and against the pure element for any added atoms. That with no reservoir has each cell at the potentials that favour it least, of those that the two crystals allow. A relaxation has settled once its forces are under 0.12 eV/Å and the next step promises under 0.03 eV, or once they are under 0.35 eV/Å and two steps have gained under 0.03 eV.", "check_against_measurements": {"summary": "This method failed its comparison with measurements on such contacts. Against published electron barriers of 13 contacts on GaN and AlN, it was 1.16 eV off (root mean square), though studies of n-type and p-type layers differ by more than that among themselves. Within one study, the difference between two contacts was 1.00 eV off, which is worse than the 0.42 eV of predicting none. AlGaN₂, BN, most compounds and interface energies are unchecked. That comparison came before the search was made to favour stoichiometric faces, and a rerun of most of its cases was still worse than predicting none. The calculated gaps of GaN and AlN are 3.15 and 5.61 eV, against a measured 3.43 (Liu et al., MRS Proceedings) and 6.02 (Physical Review B 82, 075208, 2010). So these values are this method's, and aren't known to be a real contact's.", "properties": {}}, "notes": ["on this polar face the barrier is rough, as the potential's slope in the semiconductor's middle is followed in a straight line to the face", "every interface is clean and at 0 K; the search lets the outer 3 to 4 Å of each crystal mix, which for a reactive metal can take up most or all of the contact, as that may be only 11 Å thick", "the search is short and can miss the lowest arrangement, and the barriers have no image lowering or band bending", "the k-mesh is shifted to leave out the zone's centre, so states at a band's very edge aren't sampled; a negative barrier means that the Fermi level lies in the band, and its size is rough", "VASP supplied the band edges' small steps from the k-mesh to the true extrema, and the spin–orbit shift", "in choosing the cells, any more or less N than a stoichiometric face has was priced at whichever end of the semiconductor's range of chemical potentials favours it least", "the search could add or remove outer atoms, so the element that meets the contact needn't be the one that usually ends this face"], "caution": "Some of these results are doubtful; see the notes after them.", "electron_barrier_eV": -0.38, "hole_barrier_eV": 3.53, "hse06_band_gap_eV": 3.15, "interface_energy_J_per_m2": 1.75, "interface_energy_with_no_reservoir_J_per_m2": 1.86, "values_are": "means over the cells", "cells_without_a_result": 0, "barrier_standard_error_eV": 0.54, "barrier_standard_error_is": "from these cells' scatter", "chemical_potentials_against_the_elements_eV": {"Ga": -0.65, "N": -0.65, "Ni": -0.48, "Si": -0.48}, "cells": [{"contact_face": "(100)", "contact_strains_percent": [-0.8, -4.8], "area_angstrom2": 35.2, "formula": "Ga35N35Ni24Si25", "electron_barrier_eV": -0.92, "hole_barrier_eV": 4.07, "interface_energy_J_per_m2": 1.83, "rough_electron_barrier_at_the_opposite_face_eV": 1.37, "k_mesh": [6, 6, 1], "largest_force_eV_per_angstrom": 0.05, "relaxation_settled": true, "thickest_mixed_layer_angstrom": 0.0, "contact_atoms": 49, "contact_atoms_over_3.6_angstrom_from_the_semiconductors": 34, "structure_from_the_learned_potential": {"lattice_angstrom": [[6.377, 0.0, 0.0], [3.188, 5.523, 0.0], [0.405, -1.461, 39.412]], "species": ["Si", "Si", "Si", "Si", "Ni", "Ni", "Ni", "Ni", "Si", "Ga", "Ga", "Ga", "N", "N", "N", "N", "N", "Ga", "Ga", "Ga", "N", "N", "Ga", "Ga", "Ga", "Ga", "Ga", "N", "N", "N", "N", "Ga", "Ga", "Ga", "Ga", "N", "N", "N", "N", "Ga", "Ga", "Ga", "Ga", "N", "N", "N", "N", "Ga", "Ga", "Ga", "Ga", "N", "N", "N", "N", "Ga", "Ga", "Ga", "Ga", "N", "N", "N", "N", "Ga", "Ga", "Ga", "Ga", "N", "N", "N", "N", "Ga", "Ga", "Ga", "Ga", "N", "N", "N", "N", "Si", "Si", "Si", "Si", "Ni", "Ni", "Ni", "Ni", "Si", "Si", "Si", "Si", "Ni", "Ni", "Ni", "Ni", "Si", "Si", "Si", "Si", "Ni", "Ni", "Ni", "Ni", "Si", "Si", "Si", "Si", "Ni", "Ni", "Ni", "Ni", "Si", "Si", "Si", "Si", "Ni", "Ni", "Ni", "Ni"], "cartesian_positions_angstrom": [[5.951, 1.422, -14.204], [4.328, 4.239, -13.996], [7.459, 4.188, -13.288], [2.782, 1.449, -13.249], [0.798, 0.506, -12.59], [5.66, 2.956, -12.652], [4.698, 0.642, -12.413], [3.002, 3.53, -12.263], [7.525, 2.488, -11.086], [3.06, -0.102, -10.779], [4.55, 2.7, -10.562], [3.054, 5.23, -10.494], [6.385, 3.536, -10.091], [1.485, 0.964, -10.11], [4.642, 0.81, -9.993], [3.188, 5.541, -7.456], [4.792, 2.748, -7.467], [1.583, 0.951, -8.098], [6.401, 3.644, -8.097], [4.743, 0.893, -8.036], [3.143, -0.033, -7.48], [1.636, 2.779, -7.479], [3.224, 3.704, -8.15], [0.002, 0.003, -5.492], [1.609, 2.767, -5.502], [3.174, -0.011, -5.504], [4.784, 2.759, -5.497], [4.773, 0.914, -4.886], [6.382, 3.673, -4.882], [1.594, 0.926, -4.879], [3.196, 3.684, -4.876], [4.783, 0.92, -2.917], [6.377, 3.682, -2.917], [1.594, 0.92, -2.917], [3.188, 3.682, -2.917], [0.0, 0.0, -2.277], [1.594, 2.761, -2.277], [3.188, 0.0, -2.277], [4.783, 2.761, -2.277], [0.0, 0.0, -0.32], [1.594, 2.761, -0.32], [3.188, 0.0, -0.32], [4.783, 2.761, -0.32], [4.783, 0.92, 0.32], [6.377, 3.682, 0.32], [1.594, 0.92, 0.32], [3.188, 3.682, 0.32], [4.783, 0.92, 2.277], [6.377, 3.682, 2.277], [1.594, 0.92, 2.277], [3.188, 3.682, 2.277], [0.0, 0.0, 2.917], [1.594, 2.761, 2.917], [3.188, 0.0, 2.917], [4.783, 2.761, 2.917], [0.003, 0.005, 4.849], [1.593, 2.764, 4.853], [3.188, 0.003, 4.853], [4.786, 2.766, 4.849], [4.784, 0.924, 5.515], [6.376, 3.684, 5.527], [1.593, 0.923, 5.527], [3.19, 3.686, 5.514], [3.191, 3.689, 7.431], [4.786, 0.928, 7.432], [6.374, 3.685, 7.451], [1.591, 0.924, 7.451], [3.198, 0.01, 8.116], [1.604, 2.772, 8.116], [4.772, 2.761, 8.134], [9.555, 5.522, 8.134], [3.222, 0.025, 10.022], [1.627, 2.786, 10.022], [9.532, 5.51, 10.052], [4.75, 2.748, 10.052], [6.374, 3.686, 10.64], [1.592, 0.925, 10.64], [4.787, 0.929, 10.823], [3.193, 3.691, 10.822], [6.32, 3.661, 12.37], [1.537, 0.9, 12.37], [4.831, 0.958, 12.672], [3.237, 3.72, 12.672], [6.662, 2.017, 13.755], [5.068, 4.778, 13.755], [7.751, 4.485, 13.784], [2.968, 1.724, 13.784], [4.749, 2.753, 14.772], [9.532, 5.514, 14.772], [7.946, 2.757, 15.496], [6.352, 5.518, 15.496], [4.483, 4.437, 16.371], [6.077, 1.676, 16.371], [8.267, 4.782, 16.453], [3.484, 2.021, 16.453], [1.623, 0.946, 17.382], [6.406, 3.707, 17.382], [3.23, 3.714, 18.121], [4.823, 0.953, 18.121], [5.094, 4.788, 19.037], [6.686, 2.028, 19.036], [7.675, 4.44, 19.096], [2.893, 1.68, 19.098], [9.54, 5.517, 20.022], [4.761, 2.757, 20.03], [7.944, 2.749, 20.771], [6.352, 5.52, 20.772], [4.482, 4.447, 21.689], [6.08, 1.664, 21.695], [8.28, 4.782, 21.742], [3.493, 2.028, 21.75], [1.629, 0.948, 22.709], [6.418, 3.713, 22.649], [3.235, 3.681, 23.423], [4.782, 0.957, 23.425], [5.15, 4.758, 24.327], [6.65, 2.069, 24.302], [7.681, 4.434, 24.382], [2.874, 1.677, 24.455]]}, "structure_relaxed_in_r2scan": {"lattice_angstrom": [[6.377, 0.0, 0.0], [3.188, 5.523, 0.0], [0.375, -1.408, 39.534]], "species": ["Si", "Si", "Si", "Si", "Ni", "Ni", "Ni", "Ni", "Si", "Ga", "Ga", "Ga", "N", "N", "N", "N", "N", "Ga", "Ga", "Ga", "N", "N", "Ga", "Ga", "Ga", "Ga", "Ga", "N", "N", "N", "N", "Ga", "Ga", "Ga", "Ga", "N", "N", "N", "N", "Ga", "Ga", "Ga", "Ga", "N", "N", "N", "N", "Ga", "Ga", "Ga", "Ga", "N", "N", "N", "N", "Ga", "Ga", "Ga", "Ga", "N", "N", "N", "N", "Ga", "Ga", "Ga", "Ga", "N", "N", "N", "N", "Ga", "Ga", "Ga", "Ga", "N", "N", "N", "N", "Si", "Si", "Si", "Si", "Ni", "Ni", "Ni", "Ni", "Si", "Si", "Si", "Si", "Ni", "Ni", "Ni", "Ni", "Si", "Si", "Si", "Si", "Ni", "Ni", "Ni", "Ni", "Si", "Si", "Si", "Si", "Ni", "Ni", "Ni", "Ni", "Si", "Si", "Si", "Si", "Ni", "Ni", "Ni", "Ni"], "cartesian_positions_angstrom": [[5.964, 1.358, -14.284], [4.337, 4.176, -13.978], [7.493, 4.113, -13.375], [2.779, 1.377, -13.284], [0.784, 0.498, -12.624], [5.732, 2.858, -12.699], [4.686, 0.552, -12.553], [2.978, 3.446, -12.283], [7.525, 2.447, -11.085], [3.093, -0.09, -10.803], [4.566, 2.621, -10.641], [3.027, 5.182, -10.501], [6.376, 3.518, -10.111], [1.482, 0.94, -10.101], [4.653, 0.797, -9.945], [3.184, 5.573, -7.412], [4.777, 2.771, -7.454], [1.572, 0.958, -8.119], [6.388, 3.647, -8.129], [4.736, 0.908, -8.028], [3.132, -0.029, -7.46], [1.638, 2.798, -7.488], [3.226, 3.756, -8.216], [0.002, 0.018, -5.494], [1.612, 2.78, -5.533], [3.168, -0.006, -5.512], [4.78, 2.774, -5.515], [4.766, 0.926, -4.86], [6.384, 3.68, -4.86], [1.597, 0.942, -4.854], [3.194, 3.696, -4.852], [4.783, 0.92, -2.917], [6.377, 3.682, -2.917], [1.594, 0.92, -2.917], [3.188, 3.682, -2.917], [0.0, 0.0, -2.277], [1.594, 2.761, -2.277], [3.188, 0.0, -2.277], [4.783, 2.761, -2.277], [0.0, 0.0, -0.32], [1.594, 2.761, -0.32], [3.188, 0.0, -0.32], [4.783, 2.761, -0.32], [4.783, 0.92, 0.32], [6.377, 3.682, 0.32], [1.594, 0.92, 0.32], [3.188, 3.682, 0.32], [4.783, 0.92, 2.277], [6.377, 3.682, 2.277], [1.594, 0.92, 2.277], [3.188, 3.682, 2.277], [0.0, 0.0, 2.917], [1.594, 2.761, 2.917], [3.188, 0.0, 2.917], [4.783, 2.761, 2.917], [0.007, 0.005, 4.856], [1.598, 2.764, 4.86], [3.192, 0.003, 4.86], [4.79, 2.766, 4.855], [4.79, 0.926, 5.505], [6.381, 3.685, 5.518], [1.599, 0.924, 5.517], [3.196, 3.686, 5.505], [3.197, 3.688, 7.439], [4.791, 0.927, 7.439], [6.381, 3.685, 7.462], [1.598, 0.924, 7.461], [3.204, 0.011, 8.096], [1.61, 2.772, 8.096], [4.78, 2.761, 8.114], [9.562, 5.522, 8.109], [3.232, 0.027, 10.03], [1.638, 2.789, 10.03], [9.537, 5.508, 10.056], [4.758, 2.749, 10.063], [6.385, 3.688, 10.608], [1.597, 0.924, 10.601], [4.796, 0.93, 10.793], [3.201, 3.692, 10.793], [6.344, 3.665, 12.373], [1.569, 0.91, 12.364], [4.834, 0.956, 12.702], [3.243, 3.712, 12.702], [6.659, 2.002, 13.716], [5.06, 4.77, 13.714], [7.774, 4.492, 13.766], [2.992, 1.731, 13.751], [4.758, 2.751, 14.796], [9.556, 5.52, 14.799], [7.938, 2.741, 15.517], [6.337, 5.509, 15.515], [4.471, 4.415, 16.417], [6.055, 1.672, 16.417], [8.265, 4.778, 16.466], [3.482, 2.013, 16.495], [1.618, 0.939, 17.394], [6.41, 3.706, 17.4], [3.214, 3.706, 18.173], [4.81, 0.935, 18.176], [5.078, 4.785, 19.085], [6.674, 2.015, 19.082], [7.658, 4.422, 19.153], [2.878, 1.671, 19.149], [9.515, 5.503, 20.062], [4.752, 2.752, 20.077], [7.926, 2.726, 20.838], [6.33, 5.51, 20.84], [4.452, 4.452, 21.75], [6.071, 1.639, 21.751], [8.263, 4.768, 21.805], [3.488, 2.026, 21.797], [1.625, 0.945, 22.799], [6.393, 3.701, 22.709], [3.22, 3.655, 23.501], [4.77, 0.954, 23.488], [5.127, 4.718, 24.411], [6.613, 2.07, 24.386], [7.656, 4.436, 24.438], [2.876, 1.646, 24.55]]}}, {"contact_face": "(110)", "contact_strains_percent": [4.4, -0.8], "area_angstrom2": 35.2, "formula": "Ga36N36Ni17Si16", "electron_barrier_eV": 0.17, "hole_barrier_eV": 2.99, "interface_energy_J_per_m2": 1.67, "rough_electron_barrier_at_the_opposite_face_eV": 1.24, "k_mesh": [6, 4, 1], "largest_force_eV_per_angstrom": 0.098, "relaxation_settled": true, "thickest_mixed_layer_angstrom": 0.0, "contact_atoms": 33, "contact_atoms_over_3.6_angstrom_from_the_semiconductors": 21, "structure_from_the_learned_potential": {"lattice_angstrom": [[4.783, 2.761, 0.0], [-3.188, 5.523, 0.0], [0.341, 2.98, 34.99]], "species": ["Ni", "Ni", "Si", "Si", "Ni", "Ni", "Si", "Si", "Ni", "Ni", "Ni", "Ga", "Ga", "Ga", "Ga", "N", "N", "N", "N", "Ga", "Ga", "Ga", "Ga", "N", "N", "N", "N", "Ga", "Ga", "Ga", "Ga", "N", "N", "N", "N", "Ga", "Ga", "Ga", "Ga", "N", "N", "N", "N", "Ga", "Ga", "Ga", "Ga", "N", "N", "N", "N", "Ga", "Ga", "Ga", "Ga", "N", "N", "N", "N", "Ga", "Ga", "Ga", "Ga", "N", "N", "N", "N", "Ga", "Ga", "Ga", "Ga", "N", "N", "N", "N", "Ga", "Ga", "Ga", "Ga", "N", "N", "N", "N", "Si", "Si", "Si", "Ni", "Ni", "Si", "Ni", "Ni", "Si", "Si", "Ni", "Ni", "Si", "Si", "Ni", "Ni", "Si", "Si", "Ni", "Ni", "Si", "Si"], "cartesian_positions_angstrom": [[-0.998, 4.199, -15.305], [3.017, 2.767, -15.268], [1.521, 6.565, -14.849], [3.463, 4.847, -14.384], [1.247, 4.442, -14.045], [0.423, 0.332, -13.84], [1.832, 2.101, -13.377], [-0.787, 5.034, -13.098], [0.644, 6.76, -12.777], [-0.142, 2.901, -12.72], [3.158, 3.661, -12.402], [-3.172, 5.516, -10.816], [-1.571, 2.781, -10.736], [1.574, 2.745, -10.668], [0.006, 5.543, -10.673], [3.188, 3.673, -10.071], [1.625, 6.45, -10.084], [1.566, 0.908, -10.055], [0.014, 3.702, -10.019], [1.601, 6.444, -8.097], [1.581, 0.911, -8.091], [3.191, 3.675, -8.086], [0.004, 3.68, -8.062], [3.187, 5.516, -7.467], [0.0, 5.528, -7.471], [1.598, 2.752, -7.464], [4.778, 2.753, -7.464], [-1.596, 2.759, -5.5], [0.001, 5.524, -5.504], [0.001, -0.002, -5.5], [1.597, 2.759, -5.5], [1.594, 6.442, -4.875], [-1.594, 6.441, -4.875], [3.19, 3.679, -4.875], [-0.001, 3.68, -4.879], [1.594, 6.443, -2.917], [-1.594, 6.443, -2.917], [3.188, 3.682, -2.917], [0.0, 3.682, -2.917], [-1.594, 2.761, -2.277], [0.0, 5.522, -2.277], [0.0, 0.0, -2.277], [1.594, 2.761, -2.277], [-1.594, 2.761, -0.32], [0.0, 5.522, -0.32], [0.0, 0.0, -0.32], [1.594, 2.761, -0.32], [1.594, 6.443, 0.32], [-1.594, 6.443, 0.32], [3.188, 3.682, 0.32], [0.0, 3.682, 0.32], [1.594, 6.443, 2.277], [-1.594, 6.443, 2.277], [3.188, 3.682, 2.277], [0.0, 3.682, 2.277], [-1.594, 2.761, 2.917], [0.0, 5.522, 2.917], [0.0, 0.0, 2.917], [1.594, 2.761, 2.917], [-1.592, 2.766, 4.86], [-0.0, 5.526, 4.862], [0.003, 0.006, 4.858], [1.595, 2.76, 4.857], [1.594, 6.45, 5.506], [-1.595, 6.444, 5.527], [3.186, 3.682, 5.506], [0.006, 3.683, 5.516], [3.183, 3.684, 7.437], [1.591, 6.458, 7.439], [0.015, 3.682, 7.453], [-1.596, 6.443, 7.471], [-1.593, 2.765, 8.069], [0.01, 5.522, 8.105], [4.762, 2.775, 8.116], [1.607, 2.76, 8.143], [3.146, 5.558, 9.986], [0.074, 5.533, 10.042], [4.718, 2.74, 10.056], [1.62, 2.75, 10.089], [0.007, 3.668, 10.663], [-1.6, 6.384, 10.665], [1.614, 6.462, 10.718], [3.161, 3.752, 10.797], [-1.634, 6.007, 12.387], [-0.238, 3.6, 12.42], [3.002, 4.162, 12.604], [2.294, 6.556, 12.692], [1.557, 2.492, 13.348], [0.309, 6.938, 13.673], [-0.047, 0.59, 14.018], [0.848, 4.718, 14.123], [-1.57, 4.27, 14.713], [0.394, 2.598, 15.197], [3.004, 4.921, 15.675], [-1.009, 6.376, 15.517], [3.653, 2.647, 15.99], [0.948, 5.527, 16.42], [-2.34, 4.562, 16.908], [1.631, 3.205, 16.993], [-0.645, 2.831, 17.514], [1.395, 1.052, 17.788], [3.871, 3.431, 18.263], [-0.119, 4.849, 18.373], [1.382, 6.612, 18.801], [1.858, 3.976, 19.248]]}, "structure_relaxed_in_r2scan": {"lattice_angstrom": [[4.783, 2.761, 0.0], [-3.188, 5.523, 0.0], [0.332, 2.972, 35.032]], "species": ["Ni", "Ni", "Si", "Si", "Ni", "Ni", "Si", "Si", "Ni", "Ni", "Ni", "Ga", "Ga", "Ga", "Ga", "N", "N", "N", "N", "Ga", "Ga", "Ga", "Ga", "N", "N", "N", "N", "Ga", "Ga", "Ga", "Ga", "N", "N", "N", "N", "Ga", "Ga", "Ga", "Ga", "N", "N", "N", "N", "Ga", "Ga", "Ga", "Ga", "N", "N", "N", "N", "Ga", "Ga", "Ga", "Ga", "N", "N", "N", "N", "Ga", "Ga", "Ga", "Ga", "N", "N", "N", "N", "Ga", "Ga", "Ga", "Ga", "N", "N", "N", "N", "Ga", "Ga", "Ga", "Ga", "N", "N", "N", "N", "Si", "Si", "Si", "Ni", "Ni", "Si", "Ni", "Ni", "Si", "Si", "Ni", "Ni", "Si", "Si", "Ni", "Ni", "Si", "Si", "Ni", "Ni", "Si", "Si"], "cartesian_positions_angstrom": [[-1.008, 4.246, -15.396], [3.008, 2.794, -15.31], [1.518, 6.575, -14.897], [3.472, 4.88, -14.47], [1.265, 4.464, -14.056], [0.442, 0.34, -13.907], [1.805, 2.138, -13.406], [-0.773, 5.041, -13.148], [0.626, 6.781, -12.831], [-0.177, 2.921, -12.782], [3.211, 3.664, -12.556], [-3.214, 5.519, -10.817], [-1.561, 2.738, -10.771], [1.6, 2.763, -10.714], [0.0, 5.555, -10.7], [3.186, 3.669, -10.004], [1.636, 6.439, -10.089], [1.559, 0.915, -10.073], [0.019, 3.708, -10.044], [1.606, 6.444, -8.121], [1.579, 0.916, -8.117], [3.189, 3.676, -8.072], [0.005, 3.682, -8.094], [3.19, 5.524, -7.455], [0.001, 5.531, -7.475], [1.59, 2.751, -7.451], [4.785, 2.751, -7.454], [-1.596, 2.762, -5.506], [-0.001, 5.525, -5.518], [0.001, -0.006, -5.506], [1.591, 2.756, -5.504], [1.592, 6.44, -4.865], [-1.594, 6.439, -4.865], [3.188, 3.68, -4.867], [-0.001, 3.684, -4.867], [1.594, 6.443, -2.917], [-1.594, 6.443, -2.917], [3.188, 3.682, -2.917], [0.0, 3.682, -2.917], [-1.594, 2.761, -2.277], [0.0, 5.522, -2.277], [0.0, 0.0, -2.277], [1.594, 2.761, -2.277], [-1.594, 2.761, -0.32], [0.0, 5.522, -0.32], [0.0, 0.0, -0.32], [1.594, 2.761, -0.32], [1.594, 6.443, 0.32], [-1.594, 6.443, 0.32], [3.188, 3.682, 0.32], [0.0, 3.682, 0.32], [1.594, 6.443, 2.277], [-1.594, 6.443, 2.277], [3.188, 3.682, 2.277], [0.0, 3.682, 2.277], [-1.594, 2.761, 2.917], [0.0, 5.522, 2.917], [0.0, 0.0, 2.917], [1.594, 2.761, 2.917], [-1.592, 2.76, 4.866], [0.0, 5.52, 4.867], [0.002, 0.0, 4.864], [1.596, 2.754, 4.862], [1.595, 6.444, 5.505], [-1.593, 6.44, 5.525], [3.187, 3.677, 5.505], [0.008, 3.677, 5.513], [3.187, 3.675, 7.446], [1.595, 6.45, 7.447], [0.022, 3.672, 7.46], [-1.591, 6.435, 7.479], [-1.587, 2.758, 8.064], [0.014, 5.512, 8.103], [4.769, 2.766, 8.11], [1.611, 2.751, 8.146], [3.152, 5.548, 9.991], [0.078, 5.516, 10.05], [4.726, 2.728, 10.066], [1.626, 2.735, 10.11], [0.013, 3.654, 10.665], [-1.595, 6.367, 10.66], [1.618, 6.45, 10.695], [3.171, 3.744, 10.78], [-1.616, 6.024, 12.405], [-0.234, 3.556, 12.436], [3.011, 4.127, 12.609], [2.311, 6.509, 12.695], [1.567, 2.506, 13.384], [0.324, 6.933, 13.668], [-0.042, 0.596, 14.017], [0.787, 4.701, 14.142], [-1.585, 4.279, 14.726], [0.376, 2.585, 15.225], [2.995, 4.938, 15.712], [-1.04, 6.402, 15.507], [3.622, 2.661, 15.973], [0.915, 5.543, 16.4], [-2.375, 4.58, 16.892], [1.602, 3.236, 16.994], [-0.661, 2.878, 17.54], [1.383, 1.069, 17.773], [3.852, 3.47, 18.206], [-0.121, 4.893, 18.358], [1.372, 6.672, 18.825], [1.844, 4.017, 19.242]]}}], "notes_on_the_results": {"notes": ["at electron barriers under 0.29 eV the Fermi level is inside r²SCAN's own conduction band, whose electrons may hold the barrier up", "the search could add or remove atoms at the chemical potentials given, as if from a reservoir, and the interface energy includes what that gained; had the two crystals been their only source, with pure elements left over, the same cells would give 1.86 J/m², or less if those elements reacted in turn"]}, "run_times": ["structure search with the learned potential PET-MAD, 3 runs (105 to 171 atoms): 674 to 921 s each on 16 vCPUs (AMD EPYC).", "r²SCAN relaxation in our DFT code, 2 runs (105 to 119 atoms): 104 to 145 s each on 16 vCPUs (AMD EPYC, Intel Xeon).", "r²SCAN single point in our DFT code (119 atoms): 1,094 s on 16 vCPUs (Intel Xeon).", "r²SCAN single point in our DFT code (105 atoms): 227 s on 16 vCPUs (AMD EPYC)."]}